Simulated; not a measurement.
{"material": "Pnma Nb₂C(100) on Cmcm BaCu₄S₃(010)", "family": "metals on semiconductors and insulators", "design": {"substrate": "BaCu4S3", "film": "Nb2C", "fit": 1}, "method": "One abrupt interface between two stoichiometric slabs in vacuum, at 0 K, with the film strained to the substrate. Indices are on the axes of each space group's standard setting. Each crystal was relaxed beforehand in r²SCAN+rVV10 in VASP. The learned potential PET-MAD ranked its faces and endings, and with D3 chose the arrangement, and but for magnetic metals and some other magnets set the film's thinning and inner displacements and each slab's far face, which DFT holds as they are. r²SCAN+rVV10 in our DFT code (PAW, 480 eV, dipole correction) relaxed up to 6 Å on each side of the interface, and the same atoms of each slab alone, for up to three pairs of endings. The values are those of the pair with the highest work of separation less the cost of its two cuts, which is the potential's less what the bare slabs gain in DFT. Band edges are those of the unstrained bulk crystals in HSE06, plus any spin–orbit shift from r²SCAN in VASP, lined up by the atoms' potentials in each slab's middle, and followed to the interface along any field there.", "check_against_measurements": {"summary": "The barriers were compared with published measurements on 249 pairs, whatever face was measured and with a pair's two barriers related by its measured gap, and were 0.45 eV off for electrons and 0.53 for holes (root mean square), with the largest misses on wide gaps. Their differences between two substrates under one metal beat predicting none, though for electrons only narrowly without the gaps of over 5 eV, but those between two metals on one substrate didn't: they were 0.44 eV off against 0.38, though 70% of those measured at 0.2 eV or more had the right sign. The works were compared with those of 62 pairs, mostly from liquid drops on ceramics or glass and then raised by 28% (the median by which the solid metals' calculated surface energies exceed their liquids' measured surface tensions), and were 0.76 J/m² too high on average, most of all on nitrides, SiC and diamond, and their differences were worse than predicting none (1.04 against 0.54 J/m²). The dipole is unchecked. Where two metals' barriers were calculated to differ by 0.65 eV or more, the measured difference was typically a third of that, so a ranking of metals is the calculation's, and may not hold in real contacts. The 25 electron barriers that were calculated at 0.6 eV or less, with 1.5 eV or more for holes, were 0.5 eV too low on average. About a fifth of the library was added after this comparison: most of its magnets, ordered alloys and semimetals, every crystal of over 24 atoms, and those with Pr, Nd or a noble gas. Eleven electron barriers with those metals, seven of them Cr's, were then 0.77 eV off, or 0.43 without Cr on BN, which was 2.2 eV too low. Three more were stopped unfinished.", "properties": {"electron barrier": {"bar": "missed, with an error in a change of substrate of 0.63 eV, against a bar of 0.40 and 1.31 for predicting no change", "least_change_taken_as_resolved": "0.65 eV"}, "hole barrier": {"bar": "missed, with an error in a change of substrate of 0.80 eV, against a bar of 0.40 and 1.71 for predicting no change", "least_change_taken_as_resolved": "0.8 eV"}}, "failed": {"a barrier's change between two metals on one substrate": "an error of 0.44 eV, against a bar of 0.40 and 0.38 for predicting no change", "work of separation": "an error in a change of 1.04 J/m², against a bar of 0.45 and 0.54 for predicting no change"}}, "known_limit": "Against measurements of liquid metals on crystals with a gap, this method's works of separation did worse than predicting no change. They are those of ideal, clean faces, and can be many times the measured ones, above all on diamond, SiC and nitrides. Our DFT code often warns that a k-mesh, which is shifted off Γ, lacks the crystal's symmetry. For 107 bulk crystals with that warning, the HSE06 gaps were within 0.1 eV of VASP's. Its effect on the slabs is untested.", "warnings": ["Nothing tests how far the two crystals would react in time, or whether this interface could be grown. Other faces, endings or oxygen contents can give very different values."], "caution": "Some of these results are doubtful; see the notes after them.", "substrate": {"formula": "BaCu4S3", "space_group": "Cmcm", "lattice_lengths_A": [3.927, 14.27, 10.082], "face": "(010)", "cells_in_the_ending": 1, "outer_planes_before_relaxing": "Ba, S₂ at 1.5 Å, Cu₂ at 2.3 Å, S at 2.8 Å (the cut goes through a plane of Ba₂, and leaves it partly filled, with Ba)", "on_the_relaxed_bare_face": "each element's outermost atom lies at a depth of 0.0 Å for Ba, 0.5 Å for S and 1.2 Å for Cu", "hse06_gap_eV": 0.87, "r2scan_rvv10_gap_without_spin_orbit_coupling_eV": 0.17, "spin_orbit_coupling_included": true, "bare_ionisation_energy_eV": 3.27, "bare_electron_affinity_eV": 2.41}, "film": {"formula": "Nb2C", "space_group": "Pnma", "lattice_lengths_A": [10.951, 3.088, 4.964], "face": "(100)", "cells_in_the_ending": 1, "outer_planes_before_relaxing": "Nb, C at 0.9 Å, Nb at 1.7 Å, Nb at 2.7 Å", "on_the_relaxed_bare_face": "each element's outermost atom lies at a depth of 0.0 Å for Nb and 0.6 Å for C", "note": "The lattice lengths are the unstrained crystal's, and the bare levels the strained film's.", "bare_work_function_eV": 3.57}, "fit": "5 cells of Nb₂C(100) on 2 of BaCu₄S₃(010), with [02-1] along [100], in 79.2 Å² and 218 atoms; the film is strained by +4.3% and −1.0% in the plane and −1.5% along its normal", "values": {"electron_barrier_eV": -0.12, "hole_barrier_eV": 0.99, "work_of_separation_J_per_m2": 2.28, "shortest_distance_across_A": 1.91, "interface_dipole_eV": 1.29}, "standard_errors": {"electron_barrier_eV": 0.2, "hole_barrier_eV": 0.2, "interface_dipole_eV": 0.2}, "definitions": {"electron_barrier_eV": "The substrate's conduction edge less the Fermi level.", "hole_barrier_eV": "The Fermi level less the substrate's valence edge.", "work_of_separation_J_per_m2": "The energy to part the interface into two relaxed slabs, with the film still strained.", "shortest_distance_across_A": "The shortest distance between an atom of the substrate and one of the film.", "interface_dipole_eV": "How far joining raises the film's levels against the substrate's, from where a common vacuum level puts them.", "standard_errors": "Rough allowances for tied endings, a field in a slab, charge in r²SCAN's bands or a semimetal's gap on the k-mesh. They aren't statistical, and leave out the method's own error."}, "search": ["the learned potential PET-MAD, with D3's dispersion, relaxed 32 placings of 2 pairs of endings, and has a work of separation of 2.23 J/m² for this one", "BaCu₄S₃ ends, before relaxing and in one cell of its face, in Ba, S₂ at 1.5 Å, Cu₂ at 2.3 Å, S at 2.8 Å (the cut goes through a plane of Ba₂, and leaves it partly filled, with Ba)", "Nb₂C ends, before relaxing and in one cell of its face, in Nb, C at 0.9 Å, Nb at 1.7 Å, Nb at 2.7 Å"], "other_endings": [], "bonding": "shortest distance across 1.91 Å (C–Cu, the film's atom first); contacts within 1.17 times their covalent radii and 0.7 Å of both atoms' shortest: C–Cu 3.8 per nm² at 1.91–2.14 Å, Nb–S 15.2 per nm² at 2.36–3.06 Å, Nb–Cu 2.5 per nm² at 2.69–2.78 Å, C–Ba 1.3 per nm² at 2.95 Å", "structure": {"cell_A": [[-7.854, 0.0, 0.0], [-3.927, -10.082, 0.0], [0.0, 0.0, 56.0]], "symbols": "Ba S S Cu Cu S Cu Cu Cu Cu S Cu Cu S S Ba Ba S S Cu Cu S Cu Cu Cu Cu S Cu Cu S S Ba Ba S S Cu Cu S Cu Cu Cu Cu S Cu Cu S S Ba Ba S S Cu Cu S Cu Cu Cu Cu S Cu Cu S S Ba Ba S S Cu Cu S Cu Cu Cu Cu S Cu Cu S S Ba Ba S S Cu Cu S Cu Cu Cu Cu S Cu Cu S S Ba Ba S S Cu Cu S Cu Cu Cu Cu S Cu Cu S S Ba Ba S S Cu Cu S Cu Cu Cu Cu S Cu Cu S S Ba Nb C Nb Nb C Nb Nb C Nb Nb C Nb Nb C Nb Nb C Nb Nb C Nb Nb C Nb Nb C Nb Nb C Nb Nb C Nb Nb C Nb Nb C Nb Nb C Nb Nb C Nb Nb C Nb Nb C Nb Nb C Nb Nb C Nb Nb C Nb Nb C Nb Nb C Nb Nb C Nb Nb C Nb Nb C Nb Nb C Nb Nb C Nb Nb C Nb Nb C Nb Nb C Nb", "substrate_atoms": 128, "positions_from_the_learned_potential_A": [[-5.89, -2.52, 6.53], [-7.86, -0.29, 7.02], [-7.86, -4.75, 7.01], [-5.9, -9.55, 7.77], [-5.9, -5.58, 7.76], [-5.89, -7.56, 8.8], [-3.93, -3.79, 9.1], [-3.92, -1.25, 9.09], [-7.86, -6.32, 9.29], [-7.86, -8.81, 9.29], [-5.89, -2.52, 9.87], [-5.89, -0.24, 10.51], [-5.89, -4.8, 10.51], [-7.85, -9.57, 11.39], [-7.85, -5.55, 11.39], [-7.85, -2.52, 12.76], [-5.89, -7.56, 12.86], [-5.89, -0.51, 14.23], [-5.89, -4.53, 14.23], [-7.85, -9.86, 15.05], [-7.85, -5.26, 15.05], [-7.85, -7.56, 15.55], [-5.89, -3.76, 16.36], [-5.89, -1.28, 16.36], [-5.89, -6.32, 16.4], [-5.89, -8.8, 16.4], [-7.85, -2.52, 17.21], [-3.93, -0.22, 17.71], [-3.93, -4.82, 17.71], [-5.89, -9.57, 18.53], [-5.89, -5.55, 18.53], [-5.89, -2.52, 19.9], [-3.93, -7.56, 20.0], [-7.85, -0.51, 21.37], [-7.85, -4.53, 21.37], [-5.89, -9.86, 22.19], [-5.89, -5.26, 22.19], [-5.89, -7.56, 22.69], [-3.93, -3.76, 23.49], [-3.93, -1.28, 23.49], [-7.85, -6.32, 23.54], [-7.85, -8.8, 23.54], [-5.89, -2.52, 24.34], [-5.89, -0.22, 24.84], [-5.89, -4.82, 24.84], [-3.93, -9.57, 25.66], [-3.93, -5.55, 25.66], [-7.85, -2.52, 27.04], [-5.89, -7.56, 27.13], [-5.89, -0.51, 28.5], [-5.89, -4.53, 28.5], [-7.86, -9.77, 29.02], [-7.86, -5.36, 29.16], [-7.81, -7.62, 29.61], [-6.25, -3.71, 30.58], [-5.23, -1.32, 30.39], [-4.9, -5.78, 30.06], [-5.85, -8.9, 30.38], [-4.03, -2.37, 31.86], [-3.03, -1.75, 33.9], [-4.49, -4.59, 32.15], [-5.96, -10.04, 32.6], [-5.64, -5.19, 34.18], [-4.09, -7.71, 32.81], [-1.97, -2.52, 6.53], [-3.93, -0.29, 7.02], [-3.93, -4.75, 7.01], [-9.82, -9.55, 7.77], [-9.82, -5.58, 7.76], [-9.82, -7.56, 8.8], [-7.86, -3.79, 9.1], [-7.85, -1.25, 9.09], [-3.93, -6.32, 9.29], [-3.93, -8.81, 9.29], [-1.96, -2.52, 9.87], [-1.96, -0.24, 10.51], [-1.96, -4.8, 10.51], [-3.93, -9.57, 11.39], [-3.93, -5.55, 11.39], [-3.93, -2.52, 12.76], [-9.82, -7.56, 12.86], [-1.96, -0.51, 14.23], [-1.96, -4.53, 14.23], [-3.93, -9.86, 15.05], [-3.93, -5.26, 15.05], [-3.93, -7.56, 15.55], [-1.96, -3.76, 16.36], [-1.96, -1.28, 16.36], [-9.82, -6.32, 16.4], [-9.82, -8.8, 16.4], [-3.93, -2.52, 17.21], [-7.85, -0.22, 17.71], [-7.85, -4.82, 17.71], [-9.82, -9.57, 18.53], [-9.82, -5.55, 18.53], [-1.96, -2.52, 19.9], [-7.85, -7.56, 20.0], [-3.93, -0.51, 21.37], [-3.93, -4.53, 21.37], [-9.82, -9.86, 22.19], [-9.82, -5.26, 22.19], [-9.82, -7.56, 22.69], [-7.85, -3.76, 23.49], [-7.85, -1.28, 23.49], [-3.93, -6.32, 23.54], [-3.93, -8.8, 23.54], [-1.96, -2.52, 24.34], [-1.96, -0.22, 24.84], [-1.96, -4.82, 24.84], [-7.85, -9.57, 25.66], [-7.85, -5.55, 25.66], [-3.93, -2.52, 27.04], [-9.82, -7.56, 27.13], [-1.96, -0.51, 28.5], [-1.96, -4.53, 28.5], [-7.71, -0.14, 29.82], [-3.38, -3.65, 30.1], [-3.83, -7.74, 29.75], [-8.78, -3.41, 30.49], [-2.46, -1.32, 30.55], [-2.42, -5.92, 30.42], [-9.6, -8.71, 30.75], [-7.48, -2.62, 32.24], [-6.47, -0.53, 32.36], [-8.79, -3.45, 33.95], [-9.11, -8.77, 33.09], [-2.21, -5.31, 32.65], [-7.36, -6.36, 32.18], [-6.45, -5.73, 49.47], [-6.81, -3.74, 48.92], [-4.81, -3.76, 48.08], [-7.57, -4.84, 47.0], [-7.25, -6.86, 46.19], [-6.1, -2.78, 45.35], [-6.45, -5.92, 44.37], [-5.3, -1.84, 43.5], [-4.94, -3.84, 42.64], [-7.69, -4.84, 41.65], [-5.69, -4.86, 40.8], [-6.05, -2.88, 39.94], [-6.48, -5.8, 38.94], [-6.83, -3.82, 38.08], [-4.8, -3.8, 37.29], [-7.43, -4.84, 36.17], [-7.34, -6.98, 35.43], [-5.99, -2.68, 34.62], [-9.6, -9.76, 49.47], [-9.95, -7.77, 48.92], [-7.95, -7.8, 48.08], [-10.72, -8.87, 47.0], [-6.46, -0.81, 46.19], [-9.24, -6.81, 45.35], [-9.59, -9.95, 44.37], [-8.44, -5.87, 43.5], [-8.09, -7.87, 42.64], [-10.83, -8.88, 41.65], [-8.84, -8.89, 40.8], [-9.2, -6.92, 39.94], [-9.64, -9.84, 38.96], [-10.01, -7.86, 38.11], [-7.98, -7.88, 37.34], [-10.74, -8.86, 36.23], [-6.44, -0.75, 35.37], [-9.27, -6.76, 34.77], [-8.81, -3.72, 49.47], [-1.31, -1.72, 48.92], [-7.16, -1.75, 48.08], [-2.08, -2.82, 47.0], [-9.6, -4.84, 46.19], [-0.6, -0.76, 45.35], [-8.81, -3.9, 44.37], [-11.58, -9.91, 43.5], [-7.3, -1.82, 42.64], [-2.19, -2.83, 41.65], [-8.05, -2.85, 40.8], [-0.56, -0.87, 39.94], [-8.82, -3.78, 38.95], [-1.32, -1.79, 38.13], [-7.17, -1.82, 37.26], [-2.01, -2.69, 36.28], [-9.38, -4.71, 35.53], [-0.55, -0.69, 34.59], [-4.1, -7.75, 49.47], [-4.45, -5.76, 48.92], [-2.45, -5.78, 48.08], [-5.22, -6.86, 47.0], [-4.89, -8.87, 46.19], [-3.74, -4.8, 45.35], [-4.09, -7.93, 44.37], [-2.95, -3.86, 43.5], [-2.59, -5.85, 42.64], [-5.34, -6.86, 41.65], [-3.34, -6.88, 40.8], [-3.7, -4.9, 39.94], [-4.14, -7.8, 38.93], [-4.5, -5.83, 38.07], [-2.48, -5.84, 37.28], [-5.25, -6.86, 36.17], [-4.91, -8.86, 35.37], [-3.42, -4.53, 34.69], [-3.31, -1.7, 49.47], [-7.59, -9.79, 48.92], [-5.59, -9.81, 48.08], [-4.43, -0.81, 47.0], [-4.1, -2.83, 46.19], [-6.88, -8.83, 45.35], [-3.31, -1.89, 44.37], [-6.09, -7.89, 43.5], [-5.73, -9.89, 42.64], [-4.55, -0.81, 41.65], [-2.55, -0.83, 40.8], [-6.84, -8.93, 39.94], [-3.34, -1.77, 38.96], [-7.63, -9.88, 38.13], [-5.62, -9.87, 37.28], [-4.46, -0.74, 36.27], [-4.05, -2.68, 35.42], [-6.99, -8.92, 34.66]], "relaxed_positions_A": [[-5.89, -2.52, 6.53], [-7.86, -0.29, 7.02], [-7.86, -4.75, 7.01], [-5.9, -9.55, 7.77], [-5.9, -5.58, 7.76], [-5.89, -7.56, 8.8], [-3.93, -3.79, 9.1], [-3.92, -1.25, 9.09], [-7.86, -6.32, 9.29], [-7.86, -8.81, 9.29], [-5.89, -2.52, 9.87], [-5.89, -0.24, 10.51], [-5.89, -4.8, 10.51], [-7.85, -9.57, 11.39], [-7.85, -5.55, 11.39], [-7.85, -2.52, 12.76], [-5.89, -7.56, 12.86], [-5.89, -0.51, 14.23], [-5.89, -4.53, 14.23], [-7.85, -9.86, 15.05], [-7.85, -5.26, 15.05], [-7.85, -7.56, 15.55], [-5.89, -3.76, 16.36], [-5.89, -1.28, 16.36], [-5.89, -6.32, 16.4], [-5.89, -8.8, 16.4], [-7.85, -2.52, 17.21], [-3.93, -0.22, 17.71], [-3.93, -4.82, 17.71], [-5.89, -9.57, 18.53], [-5.89, -5.55, 18.53], [-5.89, -2.52, 19.9], [-3.93, -7.56, 20.0], [-7.85, -0.51, 21.37], [-7.85, -4.53, 21.37], [-5.89, -9.86, 22.19], [-5.89, -5.26, 22.19], [-5.89, -7.56, 22.69], [-3.93, -3.76, 23.49], [-3.93, -1.28, 23.49], [-7.85, -6.32, 23.54], [-7.85, -8.8, 23.54], [-5.89, -2.52, 24.34], [-5.89, -0.22, 24.84], [-5.89, -4.82, 24.84], [-3.93, -9.57, 25.66], [-3.93, -5.55, 25.66], [-7.85, -2.52, 27.04], [-5.89, -7.56, 27.13], [-5.89, -0.51, 28.5], [-5.89, -4.53, 28.5], [-7.88, -9.78, 29.15], [-7.85, -5.26, 29.14], [-7.69, -7.58, 29.54], [-6.19, -3.63, 30.59], [-5.42, -1.21, 30.51], [-4.79, -5.67, 30.13], [-5.87, -8.81, 30.46], [-4.07, -2.22, 31.88], [-3.2, -1.71, 34.05], [-4.49, -4.52, 32.23], [-5.87, -9.96, 32.53], [-5.65, -5.31, 34.24], [-4.01, -7.71, 32.86], [-1.97, -2.52, 6.53], [-3.93, -0.29, 7.02], [-3.93, -4.75, 7.01], [-9.82, -9.55, 7.77], [-9.82, -5.58, 7.76], [-9.82, -7.56, 8.8], [-7.86, -3.79, 9.1], [-7.85, -1.25, 9.09], [-3.93, -6.32, 9.29], [-3.93, -8.81, 9.29], [-1.96, -2.52, 9.87], [-1.96, -0.24, 10.51], [-1.96, -4.8, 10.51], [-3.93, -9.57, 11.39], [-3.93, -5.55, 11.39], [-3.93, -2.52, 12.76], [-9.82, -7.56, 12.86], [-1.96, -0.51, 14.23], [-1.96, -4.53, 14.23], [-3.93, -9.86, 15.05], [-3.93, -5.26, 15.05], [-3.93, -7.56, 15.55], [-1.96, -3.76, 16.36], [-1.96, -1.28, 16.36], [-9.82, -6.32, 16.4], [-9.82, -8.8, 16.4], [-3.93, -2.52, 17.21], [-7.85, -0.22, 17.71], [-7.85, -4.82, 17.71], [-9.82, -9.57, 18.53], [-9.82, -5.55, 18.53], [-1.96, -2.52, 19.9], [-7.85, -7.56, 20.0], [-3.93, -0.51, 21.37], [-3.93, -4.53, 21.37], [-9.82, -9.86, 22.19], [-9.82, -5.26, 22.19], [-9.82, -7.56, 22.69], [-7.85, -3.76, 23.49], [-7.85, -1.28, 23.49], [-3.93, -6.32, 23.54], [-3.93, -8.8, 23.54], [-1.96, -2.52, 24.34], [-1.96, -0.22, 24.84], [-1.96, -4.82, 24.84], [-7.85, -9.57, 25.66], [-7.85, -5.55, 25.66], [-3.93, -2.52, 27.04], [-9.82, -7.56, 27.13], [-1.96, -0.51, 28.5], [-1.96, -4.53, 28.5], [-7.84, 0.16, 29.28], [-3.37, -3.57, 30.2], [-3.78, -7.69, 29.75], [-8.77, -3.41, 30.6], [-2.47, -1.26, 30.59], [-2.33, -5.73, 30.53], [-9.56, -8.31, 30.62], [-7.51, -2.64, 32.33], [-5.5, -0.14, 34.0], [-8.83, -3.53, 33.98], [-8.95, -8.52, 32.84], [-2.19, -5.27, 32.77], [-7.33, -6.13, 32.1], [-6.48, -5.81, 49.61], [-6.84, -3.82, 49.06], [-4.84, -3.84, 48.22], [-7.6, -4.92, 47.13], [-7.28, -6.93, 46.32], [-6.13, -2.86, 45.48], [-6.48, -5.99, 44.5], [-5.33, -1.92, 43.63], [-4.97, -3.91, 42.78], [-7.72, -4.92, 41.79], [-5.72, -4.94, 40.93], [-6.08, -2.96, 40.07], [-6.49, -5.87, 39.06], [-6.83, -3.88, 38.2], [-4.8, -3.87, 37.42], [-7.43, -4.88, 36.27], [-7.33, -7.03, 35.51], [-6.0, -2.82, 34.66], [-9.62, -9.84, 49.61], [-9.98, -7.85, 49.06], [-7.98, -7.87, 48.22], [-10.75, -8.95, 47.13], [-6.49, -0.89, 46.32], [-9.27, -6.89, 45.48], [-9.62, -10.03, 44.5], [-8.47, -5.95, 43.63], [-8.12, -7.95, 42.78], [-10.86, -8.95, 41.79], [-8.87, -8.97, 40.93], [-9.23, -6.99, 40.07], [-9.64, -9.9, 39.07], [-10.0, -7.93, 38.19], [-7.97, -7.94, 37.4], [-10.78, -8.93, 36.3], [-6.5, -0.85, 35.46], [-9.22, -6.77, 34.8], [-8.84, -3.79, 49.61], [-1.34, -1.8, 49.06], [-7.19, -1.82, 48.22], [-2.11, -2.9, 47.13], [-9.63, -4.92, 46.32], [-0.63, -0.84, 45.48], [-8.84, -3.98, 44.5], [-11.62, -9.98, 43.63], [-7.33, -1.9, 42.78], [-2.22, -2.9, 41.79], [-8.08, -2.92, 40.93], [-0.59, -0.94, 40.07], [-8.83, -3.85, 39.07], [-1.31, -1.84, 38.22], [-7.17, -1.88, 37.37], [-2.03, -2.74, 36.33], [-9.38, -4.76, 35.64], [-0.57, -0.78, 34.58], [-4.13, -7.82, 49.61], [-4.48, -5.83, 49.06], [-2.48, -5.86, 48.22], [-5.25, -6.93, 47.13], [-4.92, -8.95, 46.32], [-3.77, -4.87, 45.48], [-4.12, -8.01, 44.5], [-2.98, -3.93, 43.63], [-2.62, -5.93, 42.78], [-5.37, -6.94, 41.79], [-3.37, -6.95, 40.93], [-3.73, -4.98, 40.07], [-4.14, -7.88, 39.05], [-4.49, -5.91, 38.19], [-2.47, -5.9, 37.38], [-5.24, -6.92, 36.27], [-4.89, -8.91, 35.4], [-3.46, -4.63, 34.82], [-3.34, -1.78, 49.61], [-7.62, -9.87, 49.06], [-5.62, -9.89, 48.22], [-4.46, -0.88, 47.13], [-4.13, -2.9, 46.32], [-6.91, -8.9, 45.48], [-3.34, -1.96, 44.5], [-6.12, -7.97, 43.63], [-5.76, -9.96, 42.78], [-4.58, -0.89, 41.79], [-2.58, -0.91, 40.93], [-6.87, -9.01, 40.07], [-3.33, -1.84, 39.07], [-7.62, -9.94, 38.22], [-5.61, -9.92, 37.36], [-4.45, -0.82, 36.36], [-4.06, -2.78, 35.54], [-6.96, -8.97, 34.67]], "largest_force_eV_per_A": 0.055}, "notes_on_the_results": {"warnings": ["BaCu₄S₃'s bare levels, and so the dipole, are those of its partly filled plane, and may be far from a real surface's. So may the line-up, where the crystals hardly bond.", "The Fermi level has reached r²SCAN's own conduction band, whose carriers hold it back, so the barriers are less sure. The edges are read just behind the relaxed atoms.", "A negative barrier's size isn't reliable, since the edges were corrected after the charge had settled, and the k-mesh misses the band's extremum. It means that there is little or no barrier, and that the other is about the gap.", "The joined cell has rearranged, moving an atom of Cu in BaCu₄S₃ by 3.1 Å, and another search could end elsewhere.", "The crystals have begun to react or mix, and the values include that. These atoms have lost at least half of their shortest bonds to their own crystal, and are bonded to the other: 2 S of BaCu₄S₃ (from Cu to Nb) and 1 Cu of BaCu₄S₃ (from S to C).", "The calculated cell of BaCu₄S₃ differs in shape from its measured one by over 5%, so the fit and the strains may not be the real crystal's."]}, "run_times": ["structure search with the learned potential PET-MAD and D3 (218 atoms): 809 s on 16 vCPUs (AMD EPYC).", "r²SCAN+rVV10 potentials and edges of a bulk crystal in our DFT code (16 atoms): 7 s on 16 vCPUs (AMD EPYC).", "HSE06 band edges of a bulk crystal in our DFT code (16 atoms): 11 s on 16 vCPUs (AMD EPYC).", "r²SCAN+rVV10 relaxation of a slab in our DFT code, 3 runs (90 to 218 atoms): 112 to 2,103 s each on 16 vCPUs (AMD EPYC, Intel Xeon).", "r²SCAN+rVV10 single point of a slab in our DFT code (218 atoms): 717 s on 60 vCPUs (Intel Xeon).", "r²SCAN+rVV10 single point of a slab in our DFT code, 2 runs (90 to 128 atoms): 87 to 354 s each on 16 vCPUs (AMD EPYC)."]}